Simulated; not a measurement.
{"formula": "SrNiPdAs2", "space_group": "I4/mmm", "property": "optical response and colour of a metal", "method": {"name": "r²SCAN", "program": "dft", "known_error": "In our tests on 21 metals, its reflectance near 633 nm missed the measured one by 4 percentage points in the median, but by 19 to 28 in copper, TiN and AuAl₂, and in an earlier test by 38 in VN."}, "notes": ["The spectrum is that of independent particles, without local fields or spin–orbit coupling. The free electrons' damping isn't calculated, but taken as 0.1 eV. The transitions between bands are smeared by 0.1 eV, and their lifetimes, which would smooth peaks and dips, are left out.", "A reflectance is a flat surface's at normal incidence, and the colour is that of its mirror reflection in daylight. They and ε are means over polarisations. The film is free-standing and has that mean ε, and the sunlight is AM1.5G. The sphere is far smaller than the wavelength, and a value for a range is a mean over photon energy.", "The lowest plasmon is taken as the first energy at which ε₁ rises through zero with an ε₂ under 2, or under 5 if that zero is sharp. The strongest peak of energy loss can lie far higher. Over 8 eV ε₁ often grazes zero, so the plasmon can be many eV wide, and another zero could have counted. Its energy hasn't been tested against measurement."], "values": {"unscreened_plasma_energy_of_free_electrons_eV": 3.69, "least_unscreened_plasma_energy_over_polarisations_eV": 2.04, "polarisation_of_plasmon_and_onset": "across c", "lowest_plasmon_eV": 14.91, "interband_onset_eV": null, "reflectance_percent": {"450 nm": 43, "550 nm": 45, "633 nm": 52, "650 nm": 52}, "permittivity_at_633_nm": {"ε1": -2.7, "ε2": 14}, "interband_ε2": {"0.5 eV": 44, "0.75 eV": 39, "1 eV": 28, "1.25 eV": 21, "1.5 eV": 17, "2 eV": 13, "3 eV": 9.3, "5 eV": 6.9}, "plasmonic_quality_−ε1/ε2_at_633_nm": 0.2, "colour_CIELAB": {"L*": 74, "a*": 5, "b*": 4, "C*": 6}, "sunlight_absorbed_by_an_opaque_piece_percent": 44, "daylight_through_a_10_nm_film_percent": 38, "width_of_hyperbolic_range_eV": 0.0, "absorption_of_a_small_sphere_in_water_um2_per_um3": {"400 to 700 nm": 22, "700 to 1350 nm": 7.4}, "mean_interband_ε2_from_800_to_2500_nm": 29}, "structure": {"cell": {"a": 4.318, "c": 19.691}, "sites": [["Sr", "4e", 0, 0, 0.126], ["Ni", "4e", 0, 0, 0.3037], ["Pd", "4c", 0, 0.5, 0], ["As", "4d", 0, 0.5, 0.25], ["As", "4e", 0, 0, 0.4247]], "relaxed_in": "r²SCAN", "starting_structure": "a calculated one, made by putting other elements into a structure from the Materials Project or the Crystallography Open Database and relaxing it with the learned potential PET-OMat"}, "ground_state": {"method": "r²SCAN", "program": "dft", "energy_above_hull_meV_per_atom": 0, "magnetic_order": "none"}, "notes_on_the_results": {"notes": ["The free electrons' plasma energy is 3.69 eV (4.3 across c and 2.0 along c). The plasmon is given for light polarised across c, where the crystal conducts best. That polarisation's ε₁ first rises through zero at 2.61 eV, but with an ε₂ of 9.5 that is too damped to count as a plasmon. The lowest zero that is sharp, or has little loss, is the plasmon at 14.91 eV.", "Up to 8 eV, the mean ε₂ of the transitions between bands has local peaks of 9.0 at 4.4 eV and 6.7 at 7.2 eV. For light polarised across c, the ε₂ of the transitions between bands is already over 1 at 0.3 eV, the lowest energy that is looked at, so no onset is given. A clear window, in which it stays under 1 just above the plasmon, is looked for only where the plasmon lies under 5 eV.", "At 633 nm, depending on the polarisation, it reflects 53% across c and 50% along c, a contrast of 3 points.", "Between 0.5 and 5 eV, a small sphere of it in water absorbs with its most prominent peak at 3.83 eV, where its cross-section for each volume is 41 μm² per μm³ and ε is 0.21 + 5.4i for the polarisation that absorbs most. By 5 eV that cross-section has risen further, to 62. The sphere's plasmon needs ε₁ near −3.5 and a small ε₂.", "From 4.43 eV to 5.55 eV, ε₁ is negative for one polarisation and positive for another, and that is the widest of several such stretches. But to count as hyperbolic it has to be larger in size than ε₂ in both, and no such range is 0.05 eV wide. Within that stretch it comes nearest at 4.80 eV, where ε is −1.3 + 7.2i across c and 2.7 + 6.7i along c."]}, "run_times": {"this_property": ["r²SCAN single point with independent-particle optics (10 atoms, 400 k-points, 200-point k-mesh for the optics, 161 bands, k·p interpolation between the k-points): 1.8 min on 4 vCPUs (AMD EPYC)."]}}